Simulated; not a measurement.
{"step": "Si• + HF → Si–F + H", "site": "a dangling bond on Si, backed by two Si and one Ge", "place": "0.8 Å into the Si₀.₅Ge₀.₅ from interface 2, strained Si₀.₅Ge₀.₅(001) under SiO₂", "stack": "SiO₂ on strained Si₀.₅Ge₀.₅(001)", "series": ["a molecule that passivates one dangling bond and frees an H atom (at H110, a dangling bond on Si, backed by two Si and one Ge) in a stack of SiO₂ on strained Si₀.₅Ge₀.₅(001), by the molecule", "the step X• + HF → X–F + H (X is the site's own atom), at the dangling bonds in a stack of SiO₂ on strained Si₀.₅Ge₀.₅(001)", "X• + HF → X–F + H (X is the site's own atom), at the dangling bond that H110 leaves in a stack of SiO₂ on Si(001) (model 3), and in stacks of the same bonding, by the channel's share of Ge"], "model": "The clean cell has 208 atoms and is 10.9 × 10.9 Å in the plane. It repeats 18 Å of Si₀.₅Ge₀.₅ and 12 Å of amorphous SiO₂, with no vacuum. In the plane the Si₀.₅Ge₀.₅ has r²SCAN's lattice constant of Si (a = 5.444 Å). The alloy is ordered, but its atoms that bond to the film's anions are all Si, and so are those that bear H. Its band edges are those of a 16-atom cell, which in r²SCAN lay within 0.06 eV (about 10% of the gap) of the mean of six random 64-atom ones. The film is one small, fully bonded network of about 2.2 g/cm³, which stands in for the glass. The channel's atoms with one, two and three bonds to O number 2, 5 and 2 at interface 1, and 2, 5 and 0 at interface 2. The cell has the bonds of a model of SiO₂ on Si(001). That is one of 48 networks that were annealed by switching bonds under a model of springs, with six H atoms on chosen sorts of site. The learned potential PET-MAD relaxed the lowest, and r²SCAN chose among eight for a low energy, a clean gap, a small field in the channel and a usual density. The cell was aged until 47 anneals and pushes with PET-MAD proposed nothing that r²SCAN put 0.01 eV lower. r²SCAN then relaxed its atoms and its period. A real interface has many local structures, and this is only one. The disorder of so small a cell leaves a built-in field of about 0.5 V/nm in the film, in HSE06, which shifts its levels with depth.", "method": "Plane-wave PAW DFT in our DFT code, with waves that fade out about a cutoff of 510 eV and end at 561, the one k-point (¼, ¼, ¼) and 0.01 eV of Gaussian smearing. A model of springs sketched routes for this step, with its possible partners and the sides from which they meet. PET-MAD and another learned potential followed those, and proposed 4 routes. The meta-GGA r²SCAN took a single point at each one's top, and relaxed the ends of each, with all atoms free in a fixed lattice. It ran a climbing-image nudged elastic band of five inner images on 4 of them, and the one with about the lowest top is given, with a preference for the named bonds and for low ends. The screened hybrid HSE06 then relaxed that route's ends and band again. The values in the double range-separated hybrid HISS and the long-range corrected hybrid LC-ωPBE are single points on HSE06's structures. The values in r²SCAN+rVV10 and the GGA RPBE are single points on r²SCAN's structures. The periodic images of each stage's fitted dipole are removed by this study's own model of layered dielectrics. Every functional's start, top and end were solved with a search for lower electronic states. This is one step at one site of one model, and another mechanism can be lower. The energies have no vibrations, tunnelling or temperature.", "known_errors": "Against 10 measured activation energies of H₂'s reaction with dangling bonds and of the H's loss, with zero-point terms, HSE06 was 0.35 eV off on average (16% of their size). That missed our marks, but beat predicting no change between like cases. The others' mean misses were: HISS 0.36 eV (17%), r²SCAN 0.39 eV (18%). At the Si and Ge of a channel, its barriers counted from H₂ in the gas were on average 0.33 eV too low (21%), and its energies to free an H atom 0.48 eV too high (18%). Some of the measured barriers count from H₂ dissolved in the oxide, which could move that first error by 0.1 eV (6%) either way. Those are all in Si, SiGe, SiC or SiO₂, and no other material's, passivant's or step's energy was checked. In 162 cases drawn at random, a wider search from another seed found a top over 0.1 eV lower in r²SCAN for 11, by up to 1.05 eV (65% of its barrier). In 124 cases, VASP's r²SCAN barrier on the same structures differed by 0.01 eV on average (0.9%). A site alone was relaxed once from the clean stack's structure, with no search for lower forms. ", "notes": ["In HSE06 the step between the relaxed ends differs from its name, as Si7–Ge15 also breaks.", "In HSE06 and r²SCAN the H that is given off ends bonded to Si7, and not as a free atom.", "The two paths differ in whether Si7–Ge15 changes, so some of the functionals' spread may come from that."], "conventions": "The reaction energy is the end's less the start's. Each is this route's own local minimum, with the reactants or the products side by side, and their lowest form can lie well under it. Atoms keep their numbers in the clean stack, but for added ones and the site's own H, which follow those, and z runs across the layers. Each near atom is given in one periodic image, so a bond may cross the cell's edge. An IAO charge is an atom's charge in our DFT code's intrinsic atomic orbitals.", "bonds_in_HSE06": {"broken": ["Si7–Ge15", "F209–H210"], "formed": ["Si7–F209", "Si7–H210"]}, "barrier_eV": {"HSE06": 1.37, "HISS": 1.49, "LC-ωPBE": 1.36, "r²SCAN": 1.22, "r²SCAN+rVV10": 1.22, "RPBE": 1.08}, "reverse_barrier_eV": {"HSE06": 2.05, "HISS": 2.17, "LC-ωPBE": 1.97, "r²SCAN": 2.09, "r²SCAN+rVV10": 2.08, "RPBE": 1.9}, "reaction_energy_eV": {"HSE06": -0.68, "HISS": -0.68, "LC-ωPBE": -0.6, "r²SCAN": -0.87, "r²SCAN+rVV10": -0.86, "RPBE": -0.82}, "eV over the neutral dangling bond alone and HF in the gas": {"start": {"HSE06": 0.06, "HISS": 0.01, "LC-ωPBE": 0.05, "r²SCAN": -0.12, "r²SCAN+rVV10": -0.27, "RPBE": 0.41}, "top": {"HSE06": 1.42, "HISS": 1.51, "LC-ωPBE": 1.41, "r²SCAN": 1.1, "r²SCAN+rVV10": 0.95, "RPBE": 1.49}, "end": {"HSE06": -0.63, "HISS": -0.67, "LC-ωPBE": -0.55, "r²SCAN": -0.99, "r²SCAN+rVV10": -1.13, "RPBE": -0.41}}, "eV over the neutral passivated site alone and a free H atom": {"start": {"HSE06": -0.38, "HISS": -0.3, "LC-ωPBE": -0.21, "r²SCAN": -0.45, "r²SCAN+rVV10": -0.52, "RPBE": -0.32}, "top": {"HSE06": 0.98, "HISS": 1.19, "LC-ωPBE": 1.16, "r²SCAN": 0.77, "r²SCAN+rVV10": 0.7, "RPBE": 0.76}, "end": {"HSE06": -1.07, "HISS": -0.98, "LC-ωPBE": -0.81, "r²SCAN": -1.32, "r²SCAN+rVV10": -1.38, "RPBE": -1.14}}, "reaction_energy_between_the_separated_parts_eV": {"HSE06": 0.44, "HISS": 0.32, "LC-ωPBE": 0.26, "r²SCAN": 0.33, "r²SCAN+rVV10": 0.25, "RPBE": 0.73}, "agreement_of_the_functionals": {"spread_of_the_barrier": "0.41 eV, or 30% of HSE06's barrier", "all_give_the_reaction_energy_one_sign": true}, "paths": {"HSE06": {"distance_along_it_angstrom": [0.0, 0.77, 1.64, 2.39, 3.13, 4.11, 5.02], "uncorrected_energy_eV": [0.0, 0.12, 0.32, 0.48, 1.37, -0.59, -0.68], "lengths_angstrom": {"Si7–Ge15": [2.37, 2.36, 2.36, 2.35, 2.39, 2.54, 2.83], "Si7–F209": [2.85, 2.73, 2.69, 2.62, 2.0, 1.64, 1.62], "Si7–H210": [2.94, 2.85, 2.69, 2.32, 1.68, 1.49, 1.5], "F209–H210": [0.95, 0.93, 0.93, 0.93, 1.26, 2.28, 2.37]}}, "r²SCAN": {"distance_along_it_angstrom": [0.0, 0.78, 1.54, 2.34, 3.13, 4.14, 5.15], "uncorrected_energy_eV": [0.0, 0.09, 0.29, 0.42, 1.22, -0.76, -0.87], "lengths_angstrom": {"Si7–F209": [2.84, 2.7, 2.73, 2.73, 2.16, 1.65, 1.63], "Si7–H210": [2.94, 2.8, 2.63, 2.23, 1.62, 1.48, 1.51], "F209–H210": [0.95, 0.94, 0.93, 0.94, 1.31, 2.27, 2.34]}}}, "hydrogen's_vibrations_in_r²SCAN": {"moving_atoms_with_all_others_held": ["H210"], "harmonic_modes_per_cm": {"start": [668, 856, 3300], "top": ["1135i", 410, 1596], "end": [643, 829, 2051]}, "zero_point_energy_to_add_eV": {"barrier": {"H": -0.175, "D": -0.124}, "reverse_barrier": {"H": -0.094, "D": -0.067}, "reaction_energy": {"H": -0.081, "D": -0.057}}}, "rates": {"about": "Estimates as (kT/h) exp(−barrier/kT), with any zero-point term above, and with no entropy or tunnelling. They are for atoms that already lie as at that end, so the supply of a reactant isn't in them. A barrier under 0.15 eV has none, nor has a path with no top between its ends, or an end that is held or that lies over a dip. The isotope ratio is from the harmonic partition functions of the modes above. An error of 0.1 eV is a factor of 18 at 125 °C, and of 6 at 400 °C.", "forward at 125 °C": {"log10_per_second": {"HSE06": -2.2, "HISS": -3.7, "LC-ωPBE": -2.1, "r²SCAN": -0.3, "r²SCAN+rVV10": -0.3, "RPBE": 1.5}, "spread_in_decades": 5.2, "rate_over_that_with_D_for_every_moving_H": 4.4}, "forward at 400 °C": {"log10_per_second": {"HSE06": 4.2, "HISS": 3.3, "LC-ωPBE": 4.3, "r²SCAN": 5.3, "r²SCAN+rVV10": 5.3, "RPBE": 6.4}, "spread_in_decades": 3.1, "rate_over_that_with_D_for_every_moving_H": 2.5}, "reverse at 125 °C": {"log10_per_second": {"HSE06": -11.8, "HISS": -13.4, "LC-ωPBE": -10.8, "r²SCAN": -12.3, "r²SCAN+rVV10": -12.2, "RPBE": -9.9}, "spread_in_decades": 3.5, "rate_over_that_with_D_for_every_moving_H": 2.2}, "reverse at 400 °C": {"log10_per_second": {"HSE06": -1.5, "HISS": -2.4, "LC-ωPBE": -0.9, "r²SCAN": -1.8, "r²SCAN+rVV10": -1.7, "RPBE": -0.4}, "spread_in_decades": 2.0, "rate_over_that_with_D_for_every_moving_H": 1.7}}, "electrons_in_HSE06": {"gap of Si₀.₅Ge₀.₅, eV": 0.74, "start": {"iao_charges": {"F209": -0.51, "H210": 0.45, "Si7": 0.04}, "hirshfeld_spins": {"Si7": 0.54}, "localised orbitals over the valence edge of Si₀.₅Ge₀.₅": [{"eV": -0.54, "spin": "up", "filling": 1.0, "largest_shares": {"Si7": 0.33}}, {"eV": 0.89, "spin": "down", "filling": 0.0, "largest_shares": {"Si7": 0.29, "Si8": 0.06}}]}, "top": {"iao_charges": {"F209": -0.48, "H210": 0.23, "Si7": 0.25}, "hirshfeld_spins": {"F209": 0.25, "Si7": 0.23, "H210": 0.18, "Si16": 0.08}, "localised orbitals over the valence edge of Si₀.₅Ge₀.₅": [{"eV": 0.8, "spin": "down", "filling": 0.0, "largest_shares": {"H210": 0.17, "Si7": 0.15, "F209": 0.13, "Si16": 0.07}}]}, "end": {"iao_charges": {"F209": -0.54, "H210": -0.14, "Si7": 0.63}, "hirshfeld_spins": {"Ge15": 0.31, "Si7": 0.08, "Si16": 0.07, "Si4": 0.06}, "localised orbitals over the valence edge of Si₀.₅Ge₀.₅": [{"eV": 0.44, "spin": "down", "filling": 0.0, "largest_shares": {"Ge15": 0.26, "Si7": 0.07, "Si16": 0.07, "Si4": 0.06}}]}}, "ends_in_HSE06": {"start": [{"atom": "F209", "bonds_angstrom": {"H210": 0.947}}, {"atom": "H210", "bonds_angstrom": {"F209": 0.947}}, {"atom": "Si7", "bonds_angstrom": {"Si16": 2.338, "Ge15": 2.372, "Si8": 2.399}, "bond_angles_degrees": [106.2, 110.0, 112.1]}], "end": [{"atom": "F209", "bonds_angstrom": {"Si7": 1.62}}, {"atom": "H210", "bonds_angstrom": {"Si7": 1.499}}, {"atom": "Si7", "bonds_angstrom": {"H210": 1.499, "F209": 1.62, "Si8": 2.364, "Si16": 2.403}, "bond_angles_degrees": [87.1, 89.2, 98.6, 109.7, 117.0, 133.0]}]}, "near_atoms_in_HSE06_angstrom": {"start": {"H210": [0.62, 1.61, -0.87], "F209": [0.02, 0.92, -1.13], "Si7": [-0.25, 0.37, 1.65], "O186": [-0.71, -1.76, -1.35], "O146": [1.9, -1.1, -1.59], "Si8": [1.36, 2.15, 1.58], "Si116": [0.63, -1.89, -2.24], "Si128": [-2.3, -1.62, -1.13], "O175": [-2.6, -1.68, 0.47], "O185": [1.55, 2.62, -0.05], "Si16": [0.53, -1.49, 2.82], "O167": [-2.91, -0.24, -1.73], "Si139": [3.15, -1.59, -0.69], "O156": [2.55, -2.62, 0.39], "Ge15": [-2.17, 1.26, 2.72], "O159": [-0.43, 1.36, -3.74], "O170": [-1.45, 3.14, -1.88], "Si6": [1.66, -3.18, 1.62], "O194": [0.32, -1.23, -3.68], "O160": [3.96, -0.4, 0.05], "Si140": [-1.51, 2.51, -3.38], "Ge11": [3.26, 1.27, 2.75], "O161": [-3.23, 3.11, 0.07], "Si129": [2.66, 3.66, -0.68], "Ge24": [1.94, -0.17, 4.22], "O199": [3.61, 2.83, -1.68], "Si23": [-0.91, 2.59, 4.25]}, "top, those over 0.1 Å from the start": {"H210": [0.0, 0.0, 0.0], "F209": [-0.94, 0.81, -0.21], "O159": [-0.39, 1.28, -3.6], "O194": [0.4, -1.27, -3.73]}, "end, those over 0.1 Å from the start": {"H210": [1.16, -0.26, 0.43], "F209": [-1.02, 0.6, 0.11], "Si7": [0.08, 0.34, 1.27], "O146": [1.96, -1.11, -1.69], "Si8": [1.41, 2.28, 1.55], "O185": [1.62, 2.75, -0.02], "O159": [-0.38, 1.27, -3.6], "O170": [-1.4, 3.07, -1.82], "O194": [0.37, -1.28, -3.76]}}, "other_routes_in_r²SCAN": ["Its top lies 0.00 eV over the given one's.", "Its top lies 0.00 eV over the given one's.", "Its top lies 0.03 eV under the given one's."], "in_a_second_code_eV": {"about": "r²SCAN single points on the same structures, over the start and uncorrected.", "VASP 6.6.1": {"top": 1.22, "end": -0.85}, "our DFT code": {"top": 1.22, "end": -0.87}}, "run_times": ["r²SCAN relaxation in our DFT code (208 atoms): 57 s on 16 vCPUs (AMD EPYC).", "r²SCAN single point with a search for lower states in our DFT code, 3 runs (207 to 208 atoms): 113 to 281 s each on 16 vCPUs (AMD EPYC, Intel Xeon).", "searches for saddles and their ends with a learned potential, and not DFT (209 atoms): 15 s on one shared H100.", "r²SCAN single point in our DFT code, 4 runs (209 atoms): 65 to 218 s each on 16 vCPUs (AMD EPYC 9R45, Intel Xeon).", "r²SCAN relaxation of a reaction's end in our DFT code, 10 runs (207 to 209 atoms): 111 to 453 s each on 16 vCPUs (AMD EPYC, AMD EPYC 9755, Intel Xeon, Intel Xeon 6975P-C).", "search of the reaction's routes with the learned potential PET-MAD (209 atoms): 954 s on 16 vCPUs (AMD EPYC).", "r²SCAN elastic band in our DFT code, 4 runs (209 atoms): 1,142 to 7,140 s each on 32 vCPUs (AMD EPYC 9755, Intel Xeon).", "r²SCAN single point with a search for lower states in our DFT code, 3 runs (209 atoms): 13 to 15 s each on one H100.", "HSE06 relaxation in our DFT code (208 atoms): 292 s on 16 vCPUs (AMD EPYC).", "HSE06 single point with a search for lower states in our DFT code, 2 runs (207 to 208 atoms): 30 to 31 s each on one H200.", "HSE06 relaxation of a reaction's end in our DFT code, 3 runs (208 to 209 atoms): 14 to 24 s each on one H100.", "HSE06 elastic band in our DFT code (209 atoms): 191 s on one H100.", "HSE06 single point with a search for lower states in our DFT code, 4 runs (208 to 209 atoms): 33 to 56 s each on one H100.", "HSE06 relaxation of a reaction's end in our DFT code (207 atoms): 20 s on one H200.", "HISS single point with a search for lower states in our DFT code, 5 runs (208 to 209 atoms): 47 to 70 s each on one H100.", "HISS single point with a search for lower states in our DFT code (207 atoms): 46 s on one H200.", "RPBE single point with a search for lower states in our DFT code, 3 runs (209 atoms): 12 to 13 s each on one H100.", "RPBE single point with a search for lower states in our DFT code, 3 runs (207 to 208 atoms): 84 to 151 s each on 16 vCPUs (AMD EPYC, Intel Xeon).", "r²SCAN+rVV10 single point with a search for lower states in our DFT code, 3 runs (209 atoms): 14 to 15 s each on one H100.", "r²SCAN+rVV10 single point with a search for lower states in our DFT code, 3 runs (207 to 208 atoms): 103 to 173 s each on 16 vCPUs (AMD EPYC, Intel Xeon).", "LC-ωPBE single point with a search for lower states in our DFT code, 4 runs (208 to 209 atoms): 68 to 123 s each on one H100.", "LC-ωPBE single point with a search for lower states in our DFT code, 2 runs (207 to 208 atoms): 62 to 67 s each on one H200.", "r²SCAN displacements of hydrogen in our DFT code, 3 runs (209 atoms): 424 to 989 s each on 16 vCPUs (AMD EPYC, Intel Xeon)."]}